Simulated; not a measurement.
{"formula": "CsTi3Bi5", "space_group": "P6/mmm", "property": "the elastic constants, and the bulk, shear and Young's moduli", "method": {"name": "small strains, starting from the crystal as relaxed in r²SCAN", "program": "VASP 6.6.1", "run_in": "r²SCAN", "as_run": ["VASP strained the relaxed crystal, in r²SCAN."], "by_quantity": ["bulk modulus: r²SCAN, Hill's mean"], "in_general": "The cell is strained slightly along each independent direction, its atoms are relaxed, and the elastic constants are read from the stresses, in the ground state's own method and magnetic order. The moduli are Hill's means for a dense polycrystal at 0 K. They say how a perfect crystal gives at first, and nothing of when it yields or breaks. Our DFT code, VASP or ABINIT gives the forces and stresses, and our own scripts fit the constants to them. Outside our DFT code they also relax the atoms, and they correct VASP's stress for its cutoff."}, "notes": ["VASP strained the relaxed crystal, in r²SCAN."], "caution": "Some of these results are doubtful; see the notes after them.", "values": {"bulk_modulus_in_GPa": 26, "shear_modulus_in_GPa": 15, "Young's_modulus_in_GPa": 38}, "structure": {"cell": {"a": 5.801, "c": 9.755}, "sites": [["Cs", "1a", 0, 0, 0], ["Ti", "3g", 0.5, 0, 0.5], ["Bi", "1b", 0, 0, 0.5], ["Bi", "4h", "1/3", "2/3", 0.2504]], "relaxed_in": "r²SCAN", "starting_structure": "a calculated one from the Open Quantum Materials Database"}, "notes_on_the_results": {"notes": ["Elastic constants in GPa (atoms relaxed under strains of about 2%, x along a and y in the plane of a and b): C₁₁ = 83.4, C₁₂ = 34.0, C₁₃ = 11.0, C₃₃ = 19.3, C₄₄ = 9.4.", "A polycrystal, by Hill's mean: bulk modulus 25.6 GPa, shear modulus 15.1 GPa, Young's modulus 37.8 GPa, Poisson's ratio 0.25. The crystal is so anisotropic that the mean is only a rough guide, since Reuss's and Voigt's bounds put the bulk modulus between 18.1 and 33.1 GPa and the shear modulus between 12.8 and 17.4 GPa.", "A strain moves atoms by up to 0.06 Å, so a constant may depend on the strain's size."]}, "run_times": {"this_calculation": ["The learned potential PET-OMat, finite-difference Hessian to precondition DFT's relaxation, 5 runs (9 atoms): 8 to 11 s each on 4 vCPUs, summing to 43 s.", "VASP, r²SCAN relaxation in a fixed cell for the elastic constants, 3 runs (9 atoms, 600 k-points): from 12 min (2 steps) to 22 min (4 steps) on 16 vCPUs, summing to 47 min.", "VASP, r²SCAN relaxation in a fixed cell for the elastic constants, 2 runs (9 atoms, 600 k-points): 29 min (3 steps) and 52 min (4 steps) on 32 vCPUs (AMD EPYC).", "VASP, r²SCAN single point for the elastic constants (9 atoms, 600 k-points): 6.0 min on 16 vCPUs (AMD EPYC).", "Together these used 58 vCPU-hours."]}}